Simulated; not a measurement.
{"formula": "MgRh4Ga3", "space_group": "R-3m", "property": "optical response and colour of a metal", "method": {"name": "r²SCAN", "program": "dft", "known_error": "In our tests on 21 metals, its reflectance near 633 nm missed the measured one by 4 percentage points in the median, but by 19 to 28 in copper, TiN and AuAl₂, and in an earlier test by 38 in VN."}, "notes": ["The spectrum is that of independent particles, without local fields or spin–orbit coupling. The free electrons' damping isn't calculated, but taken as 0.1 eV. The transitions between bands are smeared by 0.1 eV, and their lifetimes, which would smooth peaks and dips, are left out.", "A reflectance is a flat surface's at normal incidence, and the colour is that of its mirror reflection in daylight. They and ε are means over polarisations. The film is free-standing and has that mean ε, and the sunlight is AM1.5G. The sphere is far smaller than the wavelength, and a value for a range is a mean over photon energy.", "The lowest plasmon is taken as the first energy at which ε₁ rises through zero with an ε₂ under 2, or under 5 if that zero is sharp. The strongest peak of energy loss can lie far higher. Over 8 eV ε₁ often grazes zero, so the plasmon can be many eV wide, and another zero could have counted. Its energy hasn't been tested against measurement."], "structure": {"cell": {"a": 4.265, "c": 20.843}, "sites": [["Mg", "3a", 0, 0, 0], ["Rh", "6c", 0, 0, 0.1282], ["Rh", "6c", 0, 0, 0.3784], ["Ga", "3b", 0, 0, 0.5], ["Ga", "6c", 0, 0, 0.2533]], "relaxed_in": "r²SCAN", "starting_structure": "a guess, made by putting other elements into another crystal's structure, and relaxing or resizing it with learned potentials"}, "values": {"unscreened_plasma_energy_of_free_electrons_eV": 4.71, "least_unscreened_plasma_energy_over_polarisations_eV": 4.58, "polarisation_of_plasmon_and_onset": "none, as they are those of the mean ε", "lowest_plasmon_eV": 19.54, "interband_onset_eV": null, "reflectance_percent": {"450 nm": 48, "550 nm": 48, "633 nm": 50, "650 nm": 50}, "permittivity_at_633_nm": {"ε1": 2.7, "ε2": 18}, "interband_ε2": {"0.5 eV": 14, "0.75 eV": 16, "1 eV": 21, "1.25 eV": 22, "1.5 eV": 20, "2 eV": 18, "3 eV": 13, "5 eV": 4.7}, "colour_CIELAB": {"L*": 75, "a*": 0, "b*": 1, "C*": 1}, "sunlight_absorbed_by_an_opaque_piece_percent": 47, "daylight_through_a_10_nm_film_percent": 26, "width_of_hyperbolic_range_eV": 0.0, "absorption_of_a_small_sphere_in_water_um2_per_um3": {"400 to 700 nm": 15, "700 to 1350 nm": 6.1}, "mean_interband_ε2_from_800_to_2500_nm": 19}, "ground_state": {"method": "r²SCAN", "program": "dft", "energy_above_hull_meV_per_atom": 0, "magnetic_order": "none"}, "notes_on_the_results": {"notes": ["The free electrons' plasma energy is 4.71 eV (4.8 across c and 4.6 along c). The mean ε₁ first rises through zero at 0.93 eV, but with an ε₂ of 22 that is too damped to count as a plasmon. The lowest zero that is sharp, or has little loss, is the plasmon at 19.54 eV.", "Up to 8 eV, the mean ε₂ of the transitions between bands has local peaks of 22 at 1.2 eV and 9.7 at 5.9 eV. It is already over 1 at 0.3 eV, the lowest energy that is looked at, so no onset is given. A clear window, in which it stays under 1 just above the plasmon, is looked for only where the plasmon lies under 5 eV.", "Between 0.5 and 5 eV, a small sphere of it in water absorbs with its most prominent peak at 4.44 eV, where its cross-section for each volume is 60 μm² per μm³ and ε is −0.11 + 5.7i for the polarisation that absorbs most. The sphere's plasmon needs ε₁ near −3.5 and a small ε₂.", "From 7.70 eV to 8 eV, the highest that is looked at, ε₁ is negative for one polarisation and positive for another, and that is the widest of several such stretches. But to count as hyperbolic it has to be larger in size than ε₂ in both, and no such range is 0.05 eV wide. Within that stretch it comes nearest at 7.84 eV, where ε is 1.3 + 7.7i across c and −0.78 + 7.4i along c."]}, "run_times": {"this_property": ["r²SCAN single point with independent-particle optics (8 atoms, 500 k-points, 55 empty bands): 55 min on 4 vCPUs (AMD EPYC)."]}}